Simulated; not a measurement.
{"formula": "ScNiRuSn", "space_group": "F-43m", "property": "optical response and colour of a metal", "method": {"name": "r²SCAN", "program": "dft", "known_error": "In our tests on 21 metals, its reflectance near 633 nm missed the measured one by 4 percentage points in the median, but by 19 to 28 in copper, TiN and AuAl₂, and in an earlier test by 38 in VN."}, "notes": ["The spectrum is that of independent particles, without local fields or spin–orbit coupling. The free electrons' damping isn't calculated, but taken as 0.1 eV. The transitions between bands are smeared by 0.1 eV, and their lifetimes, which would smooth peaks and dips, are left out.", "A reflectance is a flat surface's at normal incidence, and the colour is that of its mirror reflection in daylight. They and ε are means over polarisations. The film is free-standing and has that mean ε, and the sunlight is AM1.5G. The sphere is far smaller than the wavelength, and a value for a range is a mean over photon energy. The dip is the lowest clear local minimum from 390 to 750 nm, and its place is only rough.", "These are the figures of the magnetic order that is given, and can change much with that order. The plasma energy and colour can be far off if the moments are false.", "The lowest plasmon is taken as the first energy at which ε₁ rises through zero with an ε₂ under 2, or under 5 if that zero is sharp. The strongest peak of energy loss can lie far higher. Over 8 eV ε₁ often grazes zero, so the plasmon can be many eV wide, and another zero could have counted. Its energy hasn't been tested against measurement.", "The remaining notes are on the crystal's structure and ground state.", "r²SCAN can give a metal moments that are too large, or that the real one lacks, and can choose the wrong order."], "values": {"unscreened_plasma_energy_of_free_electrons_eV": 3.75, "lowest_plasmon_eV": 14.52, "interband_onset_eV": null, "reflectance_percent": {"450 nm": 50, "550 nm": 46, "633 nm": 47, "650 nm": 47}, "permittivity_at_633_nm": {"ε1": 6.8, "ε2": 18}, "dip_in_reflectance": {"wavelength_nm": 400, "reflectance_percent": 36}, "interband_ε2": {"0.5 eV": 33, "0.75 eV": 30, "1 eV": 18, "1.25 eV": 19, "1.5 eV": 19, "2 eV": 18, "3 eV": 9.8, "5 eV": 9.9}, "colour_CIELAB": {"L*": 74, "a*": 2, "b*": -2, "C*": 3}, "sunlight_absorbed_by_an_opaque_piece_percent": 50, "daylight_through_a_10_nm_film_percent": 26, "absorption_of_a_small_sphere_in_water_um2_per_um3": {"400 to 700 nm": 14, "700 to 1350 nm": 6.1}, "mean_interband_ε2_from_800_to_2500_nm": 23}, "structure": {"cell": {"a": 6.323}, "sites": [["Sc", "4a", 0, 0, 0], ["Ni", "4c", 0.25, 0.25, 0.25], ["Ru", "4d", 0.75, 0.75, 0.75], ["Sn", "4b", 0.5, 0.5, 0.5]], "relaxed_in": "r²SCAN", "starting_structure": "a calculated one from the Open Quantum Materials Database"}, "ground_state": {"method": "r²SCAN", "program": "dft", "energy_above_hull_meV_per_atom": 47, "magnetic_order": "ferromagnetic"}, "notes_on_the_results": {"notes": ["The mean ε₁ first rises through zero at 1.03 eV, but with an ε₂ of 19 that is too damped to count as a plasmon. The lowest zero that is sharp, or has little loss, is the plasmon at 14.52 eV.", "Up to 8 eV, the mean ε₂ of the transitions between bands has a local peak of 18 at 4.3 eV. It is already over 1 at 0.3 eV, the lowest energy that is looked at, so no onset is given. A clear window, in which it stays under 1 just above the plasmon, is looked for only where the plasmon lies under 5 eV.", "Between 0.5 and 5 eV, a small sphere of it in water absorbs with its most prominent peak at 2.96 eV, where its cross-section for each volume is 26 μm² per μm³ and ε is 0.95 + 10i. By 5 eV that cross-section has risen further, to 54. The sphere's plasmon needs ε₁ near −3.5 and a small ε₂."]}, "run_times": {"this_property": ["r²SCAN single point with independent-particle optics (4 atoms, 15×15×15 k-mesh, 66 bands, k·p interpolation between the k-points, spin-polarised): 95 s on 4 vCPUs (AMD EPYC)."]}}